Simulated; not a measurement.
{"formula": "MnZr4S8", "space_group": "F-43m", "property": "orbital make-up of the electronic states", "method": {"name": "r²SCAN, with Löwdin's projections of the states", "program": "our DFT code", "known_error": "In our tests on 61 crystals, our DFT code and VASP agreed within 0.05 eV on a centre and 1 point on a share nine times in ten, but another choice of orbitals often changes a share by 10 to 60% of itself, and typically moves a centre by 0.1 eV, or by 0.3 for an early metal's d and 0.7 for a metal's p."}, "notes": ["Our DFT code projects the states on free atoms' orbitals, made orthogonal by Löwdin's method, and our own script averages over energy, so counts and shares are approximate.", "A shell's centre is the mean energy of the middle 80% of its filled states, over all its element's atoms, and its marks are the means around their 10% and 90% points. Its count includes its share of the bonds, so a formally empty shell has one too.", "Energies are from the Fermi level, and states are counted down to −12 eV, or −17 for Zr 4d and S 3p. A shell may have gaps between its marks, so its centre is a mean and needn't be a level. Weight in a distant band can pull a mark far out, and the centre too.", "Densities of states are of both spins, and are converged to about 5%, except beside narrow peaks and in dips. Those at the Fermi level are averaged over about 0.1 eV, so beside a steep edge they take in its tail.", "The rest of the states lies in shells that aren't named, such as most elements' outer s, or in no orbital, as between the atoms. Most metals' empty p shells aren't projected on, so their neighbours' counts and shares take in part of that weight.", "The remaining notes are on the crystal's structure and ground state.", "Without a U, r²SCAN can turn an insulating sulfide or selenide with moments into a metal, as r²SCAN did GaV₄S₈ in our tests, though most such metals had no gap in HSE06 either.", "r²SCAN can give a metal moments that are too large, or that the real one lacks, and can choose the wrong order."], "values": {"filled_shells": {"Mn 3d": {"electrons_per_atom": 5.3, "centre_eV": -4.11, "lower_mark_eV": -5.7, "upper_mark_eV": -2.4}, "Zr 4d": {"electrons_per_atom": 2.7, "centre_eV": null, "lower_mark_eV": null, "upper_mark_eV": -0.7}, "S 3p": {"electrons_per_atom": 4.7, "centre_eV": -4.2, "lower_mark_eV": -5.7, "upper_mark_eV": -2.7}}, "states_at_the_fermi_level_per_eV_per_atom": 0.52, "mean_states_per_eV_per_atom_in_ranges_from_the_fermi_level": {"−1.5 to 0 eV": 0.1, "−0.3 to 0 eV": 0.36, "0 to 0.3 eV": 0.58, "0 to 1.5 eV": 0.7}, "shares_at_the_fermi_level_percent": {"Zr 4d": 77, "S 3p": 14, "Mn 3d": 2, "the rest": 7}, "states_at_the_fermi_level_per_eV_per_atom_of_its_element": {"Mn 3d": 0.16, "Zr 4d": 1.29, "S 3p": 0.12}}, "structure": {"cell": {"a": 10.541}, "sites": [["Mn", "4a", 0, 0, 0], ["Zr", "16e", 0.3804, 0.3804, 0.3804], ["S", "16e", 0.1309, 0.1309, 0.1309], ["S", "16e", 0.6215, 0.6215, 0.6215]], "relaxed_in": "r²SCAN", "starting_structure": "a calculated one, made by putting other elements into a structure from the Materials Project or the Crystallography Open Database and relaxing it with the learned potential PET-OMat"}, "ground_state": {"method": "r²SCAN", "program": "our DFT code", "energy_above_hull_meV_per_atom": 14, "magnetic_order": "antiferromagnetic"}, "notes_on_the_results": {"notes": ["Part of Zr 4d lies far down, among the s bands, which pull its lower mark down to −10.9 eV, and can pull its centre too, which comes out at −4.45 eV, so neither is given as a value.", "Within 1.5 eV of the Fermi level the density of states, per eV and atom and averaged over about 0.1 eV, is highest (0.84) at +1.45 eV. Unaveraged, it is under 0.002, as in a gap or a very light band, from about −1.87 to −0.82 eV."]}, "run_times": {"this_property": ["Our DFT code, r²SCAN single point with density of states (26 atoms, 100 k-points, 567-point k-mesh for the density of states, spin-polarised): 2.3 min on 16 vCPUs (AMD EPYC)."]}}